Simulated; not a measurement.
{"formula": "Cs2FeCrS4", "space_group": "Fddd", "property": "Bader charges", "method": {"name": "r²SCAN+rVV10, with Bader's analysis of the density", "program": "our DFT code", "known_error": "In our tests on over 100 crystals, our DFT code's and VASP's mean charges of an element differed by 0.01 e in the median, and by about 0.3 e at most, in perchlorates, where our DFT code's match a calculation with all the electrons."}, "notes": ["A Bader charge is not an oxidation state: in a salt it's usually smaller, and in an alloy it also counts how the atoms share the space.", "Our own script averages the atoms' charges, and gives any maximum of the density on a bond between two like atoms of a non-metal or metalloid to those atoms.", "The remaining notes are on the crystal's structure and ground state.", "r²SCAN's large moments can open a gap in a chalcogenide or pnictide of Fe, Co or Ni that is really a metal, as FeSe is, though a real gap may also be over twice as wide.", "r²SCAN+rVV10 can choose the wrong magnetic order, or give one to a crystal that really has none."], "caution": "The crystal's structure or ground state is in some doubt; see the notes after the results.", "values": {"mean_charges_e": {"Cs": 0.83, "Fe": 1.04, "Cr": 1.29, "S": -1.0}, "mean_basin_volumes_Å3": {"Cs": 37.7, "Fe": 12.1, "Cr": 10.7, "S": 33.3}}, "structure": {"origin_choice": 2, "cell": {"a": 5.557, "b": 13.699, "c": 24.361}, "sites": [["Cs", "16g", 0.125, 0.125, 0.4483], ["Fe", "8a", 0.125, 0.125, 0.125], ["Cr", "8b", 0.125, 0.125, 0.625], ["S", "32h", 0.1177, 0.285, 0.9251]], "relaxed_in": "r²SCAN+rVV10", "starting_structure": "a calculated one from the Alexandria database"}, "ground_state": {"method": "r²SCAN+rVV10", "program": "our DFT code", "energy_above_hull_meV_per_atom": 12, "magnetic_order": "antiferromagnetic", "kind_of_order_is_decided_in_this_method": false}, "notes_on_the_results": {"notes": ["The remaining notes are on the crystal's structure and ground state.", "The magnetic order is undecided, since the lowest states are too close to rank with confidence.", "The gap depends on the order: in r²SCAN+rVV10 and on the same k-points, another state, with a net moment of 2.0 μB per formula unit, has a gap that is 0.08 eV narrower."]}, "run_times": {"this_property": ["Our DFT code, r²SCAN+rVV10 single point with Bader charges (16 atoms, 80 k-points, spin-polarised): 48 s on 16 vCPUs (AMD EPYC)."]}}